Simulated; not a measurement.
{"formula": "SrFeRhO6", "space_group": "P312", "property": "altermagnetism and spin splitting", "method": {"name": "r²SCAN+U (U = 2.5 eV on Fe)", "program": "dft", "known_error": "Its classing of a given order agreed with a second analysis for all 137 antiferromagnets in our tests, so it is as sure as the calculated order and structure."}, "notes": ["The remaining notes are on the crystal's structure and ground state.", "r²SCAN+U can choose the wrong magnetic order, or give one to a crystal that really has none."], "caution": "The crystal's structure or ground state is in some doubt; see the notes after the results.", "values": {"is_altermagnet": false, "largest_spin_moment_within_a_sphere_μB": 2.72}, "structure": {"cell": {"a": 5.058, "c": 5.317}, "sites": [["Sr", "1a", 0, 0, 0], ["Fe", "1d", "1/3", "2/3", 0.5], ["Rh", "1f", "2/3", "1/3", 0.5], ["O", "6l", 0.0121, 0.3897, 0.6983]], "relaxed_in": "r²SCAN+U (U = 2.5 eV on Fe)", "starting_structure": "a calculated one from the Alexandria database"}, "ground_state": {"method": "r²SCAN+U", "program": "dft", "energy_above_hull_meV_per_atom": 98, "magnetic_order": "antiferromagnetic"}, "notes_on_the_results": {"notes": ["In the calculated order, spins are opposed in all of the Fe–Rh pairs at 2.92 Å. The real crystal's pattern can be another.", "It isn't an altermagnet, since a translation takes one spin's atoms to the other's, which makes the two spins' bands the same at every k-point. None of the orders that were searched is one.", "The remaining notes are on the crystal's structure and ground state.", "The crystal's relaxation began in space group C2 with 9 atoms in the primitive cell, and ended within 0.03 Å of the higher symmetry of space group P312.", "Against the structure on which the magnetic orders were first compared, the lowest one's relaxation strains the crystal by up to 1.6% and shifts atoms by up to 0.07 Å.", "The crystal has moments on Rh, which has no U, and in our tests on such compounds the gap in r²SCAN+U was typically a third of HSE06's.", "The ground state leaves out spin–orbit coupling, which is strong on Rh, and can change or remove the moments, and with them the order and any gap."]}}